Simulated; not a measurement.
{"formula": "BaPbF6", "space_group": "R-3m", "property": "refractive index and optical absorption", "method": {"name": "r²SCAN by independent particles, moved to HSE06's gap, without excitons, local fields, phonons or spin–orbit coupling", "program": "dft", "known_error": "In our tests on 54 crystals with direct gaps over 1.2 eV, it missed the refractive index measured below the gap by 3% on average, while Abbe numbers were about a quarter too high, and absorption near the edge was often only half the measured."}, "notes": ["If p, d or f levels of Pb form a band edge, spin–orbit coupling mixes them, which can brighten a weak or forbidden transition, though not one that parity forbids, and can shrink the spread between polarisations.", "The onsets rest on HSE06's gap, which is too narrow in such halides, and leave out excitons, which lower a real edge and so take back part of that error. In our tests on five, that gap lay from 1.5 eV under the measured edge of absorption to 0.3 above it.", "The remaining notes are on the crystal's structure and ground state.", "A real form can lie above another if it is made at high pressure or temperature. DFT can also misrank two forms, as r²SCAN puts rutile above anatase, and hcp Co above bcc.", "The gap of a halide in r²SCAN is typically 25 to 35% too narrow, by our tests."], "caution": "The crystal's structure or ground state is in some doubt; see the notes after the results.", "values": {"refractive_index_at_long_wavelengths": 1.57, "electronic_permittivity": 2.48, "refractive_index_at_589_nm": 1.59, "refractive_index_at_589_nm_by_polarisation": {"across c": 1.57, "along c": 1.62}, "birefringence_at_long_wavelengths": 0.049, "birefringence_at_589_nm": 0.051, "abbe_number": 51, "onset_of_direct_absorption_at_1_per_μm_eV": 5.79, "onset_above_band_gap_eV": 0.47, "onset_of_direct_absorption_at_10_per_μm_eV": 6.22, "direct_absorption_at_589_nm_per_μm": 0, "efficiency_of_an_ideal_solar_cell_0.5_μm_thick_by_direct_absorption_percent": 0.0}, "structure": {"cell": {"a": 7.607, "c": 7.592}, "sites": [["Ba", "3a", 0, 0, 0], ["Pb", "3b", 0, 0, 0.5], ["F", "18h", 0.1213, 0.8787, 0.674]], "relaxed_in": "r²SCAN", "starting_structure": "a calculated one from the Materials Project"}, "ground_state": {"method": "r²SCAN", "program": "dft", "energy_above_hull_meV_per_atom": 12, "magnetic_order": "none"}, "notes_on_the_results": {"notes": ["Every transition is moved up by 1.46 eV, which makes the least direct gap 5.32 eV, as in HSE06. That is also its band gap.", "The transition across r²SCAN's least direct gap, at Γ, is forbidden or nearly so: its Kane energy 2|p|²/m is under 0.01 eV. The first transition at that point whose mean Kane energy is 1 eV or more lies 0.46 eV higher.", "Direct absorption that is under 1 per μm, but can still matter in a thick piece, begins at the least direct gap of 5.32 eV.", "Some polarisation reaches 1 per μm at 5.78 eV, and at 6.19 eV all of them do, a spread of 0.41 eV. By axis, it is first reached at 5.78 eV across c and 6.19 eV along c.", "Up to 12 eV, the mean ε₂, smoothed, has peaks of 1.8 at 6.9 eV and 3.0 at 9.0 eV.", "The remaining notes are on the crystal's structure and ground state.", "The crystal lies 12 meV per atom above another structure of this formula, one built by analogy with a form of BaSnF₆, in space group R-3."]}, "run_times": {"this_property": ["HSE06 single point with band energies (8 atoms, 54 k-points, bands at 2 k-points): 11 s on 16 vCPUs (AMD EPYC).", "r²SCAN single point with independent-particle optics, 2 runs (8 atoms, 175 k-points): 9 s (1 k-point for the optics, 21 empty bands) and 3.2 min (32 empty bands) on 4 vCPUs (AMD EPYC).", "Together these used 16 vCPU-minutes."]}}